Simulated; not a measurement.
{"formula": "Na2IrF6", "space_group": "P4_2/mnm", "property": "Mössbauer parameters", "of": {"nucleus": "193Ir"}, "method": {"name": "r²SCAN", "program": "dft", "known_error": "These runs use the DFT code's usual PAW data, as the ground state did."}, "notes": ["The hyperfine field rests on the calculated magnetic order, leaves out its orbital and dipolar parts, which can be as large, and isn't given as a value. It has hardly been tested at this nucleus, and may be several times off.", "Spin–orbit coupling is left out, which can move the gradients at and beside Ir. In our tests it moved some heavy elements' by next to nothing, and Bi's in Bi₂Se₃ by over half.", "The gradients are those of the magnetic state, whose order, uneven filling of the orbitals or slight distortion can give a site a gradient or an asymmetry that the structure's symmetry forbids.", "The gradient at Ir depends on how its open d shell is filled, which spin–orbit coupling, left out here, can change. In our tests on four salts of Fe with nearly degenerate d orbitals, the splittings were mostly 1.6 to 3 times too large.", "The remaining notes are on the crystal's structure and ground state.", "The magnetic orders were compared without spin–orbit coupling, which is strong on Ir, and can change which is lowest.", "r²SCAN can choose the wrong magnetic order, or give one to a crystal that really has none."], "caution": "The crystal's structure or ground state is in some doubt; see the notes after the results.", "structure": {"cell": {"a": 4.983, "c": 10.082}, "sites": [["Na", "4e", 0, 0, 0.3338], ["Ir", "2a", 0, 0, 0], ["F", "4f", 0.2735, 0.2735, 0], ["F", "8j", 0.3155, 0.3155, 0.3549]], "relaxed_in": "r²SCAN", "starting_structure": "a calculated one from the Open Quantum Materials Database"}, "values": {"sites": {"Ir": {"isomer_shift_mm_per_s": -1.66, "quadrupole_splitting_mm_per_s": -6.63, "Vzz_1e21_V_per_m2": -42.9, "asymmetry": 0.13, "Vzz_axis": "along c", "contact_hyperfine_field_T": null}}}, "ground_state": {"method": "r²SCAN", "program": "dft", "energy_above_hull_meV_per_atom": 0, "magnetic_order": "ferromagnetic", "kind_of_order_is_decided_in_this_method": false}, "notes_on_the_results": {"notes": ["The parameters are for atoms at rest. Velocities are for the γ ray of 73 keV. The splitting has the sign of eQVzz, for the ground level's tabulated quadrupole moment Q of +751 mb (Stone, IAEA, INDC(NDS)-0833, 2021).", "At Ir the calculation gives a contact hyperfine field of −39.5 T, counted as positive along the crystal's net spin moment.", "By Löwdin's projections in the DFT code, Ir's d orbitals hold 6.69 electrons, and dxy + dx²−y² − (dxz + dyz)/2 − dz² is −0.46, with z along the axis of Vzz. These counts move charge from anions to cations, so they compare only between sites with like neighbours, and to about 0.03 electron. A positive imbalance makes Vzz more positive, but uneven p orbitals, which aren't counted, often outweigh it.", "The isomer shift is against Ir metal, from the density at the nucleus by a straight line that is fitted to the measured shifts of 7 sites. So few sites make the known error itself unsure, and five of them are complex ions, which we calculated in salts of our own choice.", "The remaining notes are on the crystal's structure and ground state.", "The magnetic order is undecided, since the lowest states are too close to rank with confidence.", "Without a U, the gap in r²SCAN of a compound with moments on an open d shell can be several times too narrow.", "We don't give the band gap with spin–orbit coupling, which is in doubt."]}, "run_times": {"this_property": ["r²SCAN single point with electric field gradients (18 atoms, 144 k-points, spin-polarised): 79 s on 4 vCPUs (Intel Xeon).", "r²SCAN single point (18 atoms, 144 k-points, spin-polarised): 37 s on 4 vCPUs (AMD EPYC).", "Together these used 7.7 vCPU-minutes."]}}